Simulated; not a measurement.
{"material": "amorphous Sb₁₆Te₇₀Se₁₄", "family": "selector and phase-change alloys", "design": {"base": "Te", "second": "Sb", "second_percent": 16, "third": "Se", "third_percent": 14, "fourth": null, "fourth_percent": 0}, "nominal_atomic_percent": {"Sb": 16.0, "Se": 14.0, "Te": 70.0}, "method": "One cell of this glass. A learned potential (a NEP) made a melt of about 100 atoms at 1400 K. The DFT code then cooled it on r²SCAN+rVV10's own forces, from 1200 to 300 K at 14 K/ps under 0.3 GPa, at Γ, with large-core PAW datasets, a cutoff of 300 eV, a smearing of 0.15 eV, steps of 10 fs and a loose convergence of the electrons. It then relaxed the atoms and the volume at 0 K, with its usual datasets. One cell's values scatter about the glass's. The load was chosen to bring six trial glasses near their measured densities when a learned potential cooled them. So fast a quench leaves more disorder than a real glass has, and the composition may really crystallise or unmix. The DFT code calculated the cells in r²SCAN+rVV10 at Γ, without spin. A cell counts as relaxed if no force is over 0.15 eV/Å. A learned potential proposes how the ions follow a strain or a field, and directions in which it slides are pinned. That can leave one cell's modulus a fifth too high. The moduli are Voigt's averages, an upper bound. Neighbours are counted within 0.4 Å of the sum of their covalent radii but not across four-membered rings, and their means are over the atoms. The mean bond length averages each kind of bond's median. The formation energy is from the elements' crystals, in the same build and at the same cutoff but on their own k-meshes, with no correction. The electrons' responses are plain r²SCAN's. ε∞ and the Born charges are by perturbation theory, on a shifted 2×2×2 mesh. The spectrum is the DFT code's, of independent electrons on a 2×2×2 mesh, with the empty bands raised by HSE06's shift. Tauc's line is fitted where α is 100,000 to 400,000 per cm. The index is at 1550 nm, from that spectrum alone. The index leaves out the defects' absorption, below the Tauc gap or under 0.25 eV in r²SCAN. From that cut up to the foot of the range of Tauc's fit, or to 0.2 eV above the cut if that is higher, ε₂ is capped by a curve of Tauc's form, (1 − cut/E)², which is scaled to meet the spectrum there, so that ε₂ falls to zero with no step. That shape is a choice. The cut, and the share of ε₂ that the cap keeps, are the whole glass's. A nearly gapless cell's index can be a fifth from the others'. In plain r²SCAN this cell's gap is 0.69 eV at Γ, but 0.55 eV on the spectrum's mesh, so a gap at Γ overstates its band gap.", "check_against_measurements": "None of these values has been checked against measurements.", "atoms_in_the_cell": {"Sb": 16, "Se": 14, "Te": 70}, "density_g_per_cm3": 5.69, "youngs_modulus_gpa": null, "mean_coordination": 2.44, "mean_bond_length_angstrom": 2.823, "formation_energy_ev_per_atom": 0.041, "static_dielectric_constant": 45.318, "refractive_index": 4.732, "tauc_gap_ev": 0.748, "bulk_modulus_gpa": null, "shear_modulus_gpa": null, "electronic_dielectric_constant": 18.721, "hse06_gap_between_levels_at_gamma_ev": 0.953, "failures": [], "structure_relaxed_by_dft": {"cubic_cell_side_angstrom": 15.18, "positions_angstrom": {"Sb": [[11.785, 6.199, 1.944], [3.756, 1.819, 2.918], [14.868, 7.189, 12.217], [6.561, 7.545, 13.236], [8.565, 11.764, 12.103], [11.394, 1.998, 8.641], [3.987, 8.738, 3.521], [13.948, 3.772, 0.015], [12.726, 8.681, 7.96], [11.083, 12.019, 9.463], [4.004, 9.297, 8.906], [14.047, 13.562, 3.864], [12.064, 9.63, 12.511], [11.086, 11.865, 0.623], [0.563, 11.801, 14.176], [14.726, 2.111, 5.152]], "Se": [[12.034, 0.318, 10.436], [12.791, 3.646, 4.219], [13.899, 12.67, 1.422], [9.828, 9.936, 10.672], [0.085, 0.599, 3.142], [11.524, 12.102, 13.136], [0.167, 2.414, 11.466], [3.294, 8.594, 6.562], [2.02, 7.396, 13.377], [14.148, 9.719, 14.307], [12.379, 2.212, 13.776], [1.459, 3.794, 4.468], [12.587, 5.925, 14.604], [11.132, 8.753, 1.598]], "Te": [[11.053, 14.906, 3.894], [9.919, 12.285, 3.704], [13.257, 0.017, 15.04], [4.075, 13.608, 4.973], [14.608, 0.318, 8.858], [4.869, 12.242, 13.671], [8.632, 7.384, 4.903], [1.81, 9.087, 0.241], [0.601, 11.551, 7.915], [13.846, 5.038, 7.508], [4.95, 12.799, 2.229], [2.762, 3.934, 1.282], [8.61, 5.1, 7.989], [7.759, 14.09, 3.069], [9.495, 5.005, 12.3], [12.677, 9.666, 3.731], [9.354, 0.323, 11.784], [1.73, 0.719, 7.188], [3.871, 6.835, 10.363], [6.497, 1.836, 2.136], [5.067, 14.303, 11.539], [5.549, 0.901, 9.088], [8.245, 13.288, 9.423], [6.731, 14.464, 5.655], [1.243, 5.331, 8.576], [13.686, 10.438, 10.277], [6.49, 5.185, 0.052], [6.456, 5.936, 10.937], [11.588, 7.395, 5.148], [3.848, 2.927, 9.599], [2.234, 11.888, 1.945], [8.339, 10.788, 15.103], [10.771, 14.826, 6.752], [6.082, 10.532, 4.117], [1.383, 13.242, 10.485], [0.511, 6.191, 4.6], [10.524, 6.639, 9.667], [14.675, 9.579, 6.044], [2.359, 11.083, 12.006], [7.481, 2.802, 6.209], [4.555, 8.622, 0.726], [4.759, 3.094, 5.882], [8.339, 3.375, 3.618], [5.628, 6.477, 4.053], [0.646, 7.861, 9.545], [8.384, 9.305, 2.86], [1.344, 12.01, 4.564], [10.84, 10.621, 7.081], [6.914, 11.707, 7.474], [2.505, 1.466, 11.845], [1.444, 14.965, 14.224], [8.877, 2.482, 9.948], [12.059, 2.758, 1.95], [6.097, 10.349, 11.515], [10.667, 4.396, 6.184], [12.582, 4.829, 10.013], [14.528, 13.911, 12.453], [4.033, 0.035, 0.69], [9.348, 7.442, 13.682], [3.646, 14.061, 7.877], [14.621, 6.52, 2.085], [4.312, 3.76, 14.203], [4.264, 5.965, 6.423], [6.865, 9.178, 8.87], [7.377, 13.429, 14.621], [6.73, 0.886, 12.925], [8.608, 3.509, 14.559], [13.433, 13.363, 7.406], [0.924, 4.691, 12.647], [10.542, 14.664, 0.493]]}}, "notes_on_the_results": {"why_null": "Values of youngs_modulus_gpa, bulk_modulus_gpa and shear_modulus_gpa that aren't known to be sound are left out."}, "run_times": ["melt and quench on a learned NEP in LAMMPS, and an anneal on PET-MAD-S 1.6, of which only 4 hot melts are used here, 6 runs (100 atoms): 1,018 to 1,626 s each on 4 vCPUs (AMD EPYC).", "r²SCAN+rVV10 dynamics in the DFT code, for one of a quench's four stages, 16 runs (100 atoms): 193 to 262 s each on one H100.", "r²SCAN+rVV10 relaxation, 4 runs (100 atoms): 100 to 255 s each on 8 vCPUs (AMD EPYC).", "r²SCAN optical spectrum and HSE06 levels in the DFT code, 4 runs (100 atoms): 182 to 402 s each on 16 vCPUs (AMD EPYC, Intel Xeon).", "r²SCAN+rVV10 elastic constants in the DFT code, with the ions' moves proposed by the learned potential PET-MAD-S 1.6, 4 runs (100 atoms): 241 to 438 s each on 16 vCPUs (AMD EPYC).", "r²SCAN response to a field in the DFT code, 2 runs (100 atoms): 28 to 41 s each on one H100.", "r²SCAN+rVV10 force constants in the DFT code, along moves proposed by the learned potential PET-MAD-S 1.6, 2 runs (100 atoms): 187 to 298 s each on 16 vCPUs (Intel Xeon)."]}